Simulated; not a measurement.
{"formula": "YAl7N8", "space_group": "Cm", "property": "point defect", "of": {"defect": "Zr on Y's site"}, "method": {"name": "r²SCAN supercell at one k-point, searched from several starting structures in PBEsol, corrected for its size, and set against HSE06's band edges", "program": "VASP 6.6.1, with our DFT code for the band edges and the permittivity, and pydefect 0.10.1 for the correction", "known_error": "Twenty donors' levels were 0.15 eV from measured ones on average, but the seven deeper than 0.1 eV were 0.4 off and the worst 1.4; formation energies were 0.5 eV off for Schottky and Frenkel pairs, nearly all in halides, and a like calculation of neutral oxygen vacancies was 0.8 eV off."}, "notes": ["Charges from +1 to −3 were calculated, in a supercell of 64 atoms whose images lie 9.8 Å apart. There, at one mean-value k-point, away from Γ, VASP relaxed 18 defect structures with PBEsol, and then, with r²SCAN, the best at each charge that the defect held. A relaxation stops, often at its first step in the second functional, once it is predicted to gain under 4 meV more in the first or 8 meV in the second, and that gain is counted. One that runs out of steps may have up to 50 meV left. The size correction (after Kumagai and Oba) uses a static permittivity of 8.8 to 10.2 by axis.", "Where Zr has a partly filled d or f shell, its levels are less sure, since r²SCAN misplaces such a shell.", "The remaining notes are on the crystal's structure and ground state.", "The gap in r²SCAN is typically 20 to 30% too narrow, by our tests."], "caution": "Some of these results are doubtful; see the notes after them.", "structure": {"cell": {"a": 10.182, "b": 6.377, "c": 7.505, "beta": 132.21}, "sites": [["Y", "2a", 0, 0, 0], ["Al", "2a", 0.0957, 0, 0.6747], ["Al", "2a", 0.5066, 0, 0.017], ["Al", "2a", 0.5782, 0, 0.6701], ["Al", "4b", 0.2526, 0.2555, 0.5069], ["Al", "4b", 0.3453, 0.2474, 0.1841], ["N", "2a", 0.219, 0, 0.0078], ["N", "2a", 0.285, 0, 0.6752], ["N", "2a", 0.7011, 0, 0.0124], ["N", "2a", 0.7467, 0, 0.6391], ["N", "4b", 0.0348, 0.2706, 0.1953], ["N", "4b", 0.4445, 0.2547, 0.5126]], "relaxed_in": "r²SCAN", "starting_structure": "an ordered model of a disordered alloy, made by putting other elements into a structure from the Materials Project or the Crystallography Open Database and relaxing it with the learned potential PET-OMat"}, "values": {"host_band_gap_eV": 4.53, "stable_charges": [1, 0], "further_charges_may_be_stable": true, "transition_levels": [{"charges": "+1/0", "above_valence_band_eV": 4.06, "below_conduction_band_eV": 0.47, "kind": "electron localised at the defect"}], "formation_energy_with_fermi_level_at_valence_band_top_eV": {"+1": -3.19, "0": 0.87, "-1": 6.15}, "formation_energy_with_fermi_level_in_mid_gap_eV": -0.92, "growth_for_these_energies": {"favours_the_defect": "most", "chemical_potentials_from_elements_at_0_K_eV": {"Zr": -3.09, "Y": -2.89}, "in_equilibrium_with": ["the phases into which the crystal would decompose, in its place", "solid AlN from the Materials Project", "solid Y₅ZrN₆ from Alexandria"]}, "unpaired_electrons": {"+1": 0, "0": 1}, "capture_of_a_carrier": {"charge_before": 0, "captures": "hole", "zero_phonon_line_eV": 4.06, "relaxation_energy_eV": 0.7, "mean_phonon_energy_meV": 85, "huang_rhys_factor": 8.3, "classical_barrier_to_nonradiative_capture_eV": 4.01, "emission_peak_if_radiative_eV": 3.36, "emission_width_at_300_K_eV": 0.6}}, "ground_state": {"method": "r²SCAN", "program": "our DFT code", "energy_above_hull_meV_per_atom": 152, "magnetic_order": "none"}, "notes_on_the_results": {"notes": ["Aligned by the mean electrostatic potential, HSE06's valence-band top lies 0.70 eV below r²SCAN's, and its conduction-band bottom 0.02 eV above r²SCAN's, whose gap is 3.80 eV with the supercell's settings. Unless it is said below, a deep level stays put while those edges move, so its depth changes by that edge's shift.", "At the level (+1/0) the electron is localised on a single Zr (one with 4 N neighbours). Its energy is taken from the orbital that it fills, in the distorted cell with that orbital empty, since r²SCAN would spread it out, and moves with the conduction-band bottom from r²SCAN to HSE06. It isn't known whether the defect can turn negative, since no starting structure put a second electron into the first one's distortion.", "At a charge of +1, it has 4 N at 2.02 to 2.07 Å, where Y had 4 N at 2.13 to 2.19 Å. At a charge of 0 the defect has the localised electron. 77% of its orbital is on one Zr. The Zr's 4 bonds to N, of 2.02 to 2.07 Å, lengthen by between 0.04 and 0.10 Å.", "These energies put the crystal 152 meV per atom above its competing phases of other formulas, so it is taken as level with them, which narrows the chemical potentials' range or fixes them.", "At a charge of 0 the defect can capture a hole from the valence-band top, which frees 4.06 eV. The atoms then move, by 1.1 amu^½ Å in mass-weighted distance, and give 0.70 eV to phonons, so the emission peaks at 3.36 eV. Of that relaxation, 0.24 eV is the correction for the cell's size, mostly for the ions' polarisation beyond it. The motion and its forces are only those within the cell. By the forces that set off that motion, the phonons' mean energy is 85 meV, and so the Huang–Rhys factor is 8.3. That makes the band 0.58 eV wide at half its height in the cold, and 0.60 eV at 300 K. The two states' parabolas cross 4.0 eV up, which is the classical barrier to capture without light. Any error in HSE06's gap passes into these energies. Stiff modes rule the phonons' mean energy, so the Huang–Rhys factor is a lower bound. The hole is taken from its band's edge, though by this method it first traps itself in this crystal, by 0.49 eV, which would lower the zero-phonon line by as much. In our tests in GaN, this method's emission peaks were 0.15 to 0.9 eV too low.", "With the Fermi level at the valence-band top, the formation energy is 11.03 eV at a charge of −2 and 16.30 eV at −3. By these runs those charges are never stable, and in a larger cell the defect may not keep them.", "N₂ is taken as no richer than at 1000 K and 1 bar, and all else is at 0 K. With the Fermi level less than 3.19 eV above the valence-band top its energy is below zero, so it would form until it had pushed the Fermi level back. No growth is in equilibrium with so unstable a crystal. Its own atoms' chemical potentials are on average 0.15 eV higher than those that are used, and one element's may be several times that, which would shift the formation energies, but not the levels.", "Only the nearest neighbours are listed, so longer bonds may be left out. HSE06 often makes so wide a gap too narrow, by a few tenths of an eV or, in the widest, by over 2 eV, so levels may lie further from one edge or both than is given, and one just inside the true gap may be missed. The edges' error also passes into the formation energies of charged states, and of those with a shallow or localised carrier."]}, "run_times": {"this_property": ["Our DFT code, r²SCAN single point (16 atoms, 45 k-points): 6 s on 4 vCPUs (AMD EPYC).", "Our DFT code, HSE06 single point with band energies (16 atoms, 3×3×3 k-mesh, bands at 1 k-point): 25 s on 16 vCPUs (AMD EPYC).", "Our DFT code, r²SCAN single point with band energies (16 atoms, 108 k-points, bands at 4 k-points): 12 s on 4 vCPUs (AMD EPYC).", "Our DFT code, r²SCAN DFPT Γ-point phonons, permittivity and Born charges with their ground state (16 atoms, 45 k-points, 45-point k-mesh for the density and further k-points of its own for the field's response): 26 s on 16 vCPUs (AMD EPYC).", "pydefect, finite-size charge corrections, 27 runs: 2 to 3 s each on 4 vCPUs (AMD EPYC), summing to 60 s.", "Its runs, timed or not, include those on the perfect crystal, and any on an element, but not those behind its hull of competing phases."]}}